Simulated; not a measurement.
{"formula": "LaRhO3", "space_group": "Pnma", "property": "the paramagnet's gap, local moments and mass enhancement, from its d electrons' repulsion", "method": {"name": "DFT+DMFT, starting from the crystal as relaxed in r²SCAN", "program": "w2dynamics 1.1.5; Quantum ESPRESSO 7.5; TRIQS 4.0.2", "settings": {"double_counting": "following", "bands": "pbesol", "kelvin": 600, "anion_u": true}, "run_in": "PBEsol+DMFT at 600 K", "by_quantity": ["band gap: PBEsol+DMFT at 600 K, paramagnetic"], "in_general": "Dynamical mean-field theory solves open d shells' density–density repulsion by quantum Monte Carlo, without magnetic order, spin–orbit coupling or correlations between atoms. It starts from DFT, with a fixed U lowering anions' p levels. U is from linear response (±0.5 eV), and J 70% of the atom's. Gaps are mostly within 1 eV of measurement (Fe₂O₃'s is nearly doubled), γ within about threefold. Some Mott insulators stay metallic. This calculation starts from PBEsol's bands. In our tests its gaps on r²SCAN's and PBEsol's bands differed by up to about 0.8 eV, either way. On r²SCAN's its γ was lower in 9 of 10 metals, typically by 15%, and so further below measurement in 8. On r²SCAN's bands over a third of the high-spin oxides of Mn, Fe and Co didn't settle, and so got no values. On PBEsol's, the fluoride MnF₂'s gap is 2 to 4 eV too narrow. Quantum ESPRESSO gives the bands and U. TRIQS gives the orbitals and lattice sums, and w2dynamics the Monte Carlo, which TRIQS repeats. Our own scripts run the loop, fit the self-energy, and derive gaps, masses and γ.", "caveats": ["A broad band may give none, though it holds many states. The gap is found from a self-energy that is continued from imaginary frequencies, so gaps that differ by under about 0.4 eV may differ only by noise.", "Hund's coupling, the double counting and the use of a U on anions were chosen here to suit measured gaps, masses and heat capacities, perhaps including this crystal's."]}, "values": {"paramagnet's_state_by_DMFT_(insulator_semimetal_bad_metal_damped_metal_or_Fermi_liquid)": "insulator", "paramagnet's_gap_by_DMFT_in_eV": 1.4, "magnetic_ions'_share_of_the_states_at_the_poorer_edge_of_the_gap_by_DMFT_taken_as_0_if_there_is_no_gap_or_a_wide_band_sets_it_in_%": 0, "mass_enhancement_by_DMFT": null, "electronic_heat_capacity_coefficient_γ_by_DMFT_per_formula_unit_in_mJ/(mol_K²)": null, "paramagnet's_largest_lasting_local_moment_along_one_axis_by_DMFT_in_μB": 0, "largest_instantaneous_local_moment_along_one_axis_by_DMFT_in_μB": 1.06}, "structure": {"cell": {"a": 5.751, "b": 7.904, "c": 5.516}, "sites": [["La", "4c", 0.0616, 0.25, 0.4843], ["Rh", "4a", 0, 0, 0], ["O", "4c", 0.4759, 0.25, 0.5966], ["O", "8d", 0.2004, 0.5493, 0.6951]], "relaxed_in": "r²SCAN", "starting_structure": "a measured one from the Crystallography Open Database"}, "notes_on_the_results": {"notes": ["The paramagnet is an insulator, with a gap of 1.4 eV, where the bands have a gap of 0.7 eV. In their nearest 0.5 eV, the main bodies of states are 73% Rh d on the filled side and 79% Rh d on the empty one.", "Rh's d shell holds 7.19 electrons with its share of the bonds (7.27 in the bands), and that number fluctuates by ±0.81. Electrons in each orbital, lowest level first (x lies along a, and z at right angles to a and b): t₂g 1.96; t₂g 1.97; t₂g 1.97; eg (dxz) 0.65; eg 0.64.", "Rh's moment is 1.06 μB at any instant, as a root mean square along one axis, and 0.00 μB of that lasts rather than being screened. Its d states peak at about −5.8, −1.1 and +1.2 eV from the middle of the gap. Peaks that lie over 1 eV away are rough, and may merge. A broad band may give none, though it holds many states. The gap is found from a self-energy that is continued from imaginary frequencies, so gaps that differ by under about 0.4 eV may differ only by noise."]}, "run_times": {"this_calculation": ["Quantum ESPRESSO, DFPT@PBEsol linear-response Hubbard U with its ground state (20 atoms, 1 perturbed atom, coarse k- and q-meshes): 14 min on 16 vCPUs (Intel Xeon)."]}}